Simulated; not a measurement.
{"formula": "CdPd2PtO6", "space_group": "Cmmm", "property": "band gap", "method": {"name": "HSE06, without phonons or spin–orbit coupling, but for the values that name the coupling", "program": "dft", "known_error": "We have no test on such crystals, and in our tests on nine compounds of Pd, Pt or Ir without moments, none an oxide, fluoride or chloride, HSE06 missed the measured gap by 0.3 eV on average, either way."}, "notes": ["The change that spin–orbit coupling makes to the gap is from HSE06 made self-consistent with it.", "Coordinates of k are in the reciprocal axes of the conventional cell."], "caution": "Some of these results are doubtful; see the notes after them.", "values": {"band_gap_eV": 0.44, "gap_type": "indirect, but nearly direct", "valence_top_at": "zone-boundary point k = (0, 0, 0.5)", "conduction_bottom_at": "zone-boundary point k = (0, 1, 0.5)", "least_direct_gap_eV": 0.45, "least_direct_gap_at": "zone-boundary point k = (0, 0, 0.5)", "band_gap_with_spin_orbit_eV": 0.28, "gap_type_with_spin_orbit": "direct, or nearly so", "least_direct_gap_with_spin_orbit_eV": 0.28}, "structure": {"cell": {"a": 7.213, "b": 10.167, "c": 3.158}, "sites": [["Cd", "2a", 0, 0, 0], ["Pd", "4f", 0.25, 0.25, 0.5], ["Pt", "2b", 0.5, 0, 0], ["O", "4j", 0, 0.1636, 0.5], ["O", "8p", 0.2039, 0.3721, 0]], "relaxed_in": "r²SCAN", "starting_structure": "a calculated one from the Open Quantum Materials Database"}, "ground_state": {"method": "r²SCAN", "program": "dft", "energy_above_hull_meV_per_atom": 36, "band_gap_eV": 0.0, "band_gap_with_spin_orbit_eV": 0.0, "magnetic_order": "none"}, "notes_on_the_results": {"notes": ["In so narrow a gap the coupling may have inverted the bands, which this calculation doesn't check.", "The remaining notes are on the crystal's structure and ground state.", "The ground state's bands, in r²SCAN, touch or overlap only slightly, and that functional can close a real gap.", "Spin–orbit coupling takes the ground state's density of states at the Fermi level from 0.12 to 0.15 per eV per atom."]}, "run_times": {"this_property": ["HSE06 single point with band energies, 2 runs (10 atoms, 150 k-points): 14 s (bands at 5 k-points) and 30 s (bands at 4 k-points) on 16 vCPUs.", "HSE06 single point (10 atoms, 150 k-points): 9 s on 16 vCPUs (AMD EPYC).", "HSE06+SOC single point with band energies, 2 runs (10 atoms, 150 k-points): 4.3 min (bands at 2 k-points) and 7.2 min (bands at 4 k-points) on 16 vCPUs (Intel Xeon).", "Together these used 3.3 vCPU-hours."]}}